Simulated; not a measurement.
{"formula": "ScVPt6", "space_group": "P4/mmm", "property": "Bader charges", "method": {"name": "r²SCAN, with Bader's analysis of the density", "program": "our DFT code", "known_error": "In our tests on over 100 crystals, our DFT code's and VASP's mean charges of an element differed by 0.01 e in the median, and by about 0.3 e at most, in perchlorates, where our DFT code's match a calculation with all the electrons."}, "notes": ["Sites are numbered by element in the order of the structure's list, and are given only where an element's atoms differ by 0.05 e or more.", "A Bader charge is not an oxidation state: in a salt it's usually smaller, and in an alloy it also counts how the atoms share the space.", "Our own script averages the atoms' charges, and gives any maximum of the density on a bond between two like atoms of a non-metal or metalloid to those atoms.", "Electrons between the atoms, as in an electride, count as an atom's unless the density has a maximum there.", "The values leave out spin–orbit coupling.", "The remaining notes are on the crystal's structure and ground state.", "r²SCAN can give a metal moments that are too large, or that the real one lacks, and can choose the wrong order."], "values": {"mean_charges_e": {"Sc": 1.72, "V": 1.44, "Pt": -0.53}, "charges_of_unlike_sites_e": {"Pt1": -0.61, "Pt2": -0.45, "Pt3": -0.52}, "mean_basin_volumes_Å3": {"Sc": 9.1, "V": 9.2, "Pt": 17.3}}, "structure": {"cell": {"a": 3.929, "c": 7.912}, "sites": [["Sc", "1a", 0, 0, 0], ["V", "1b", 0, 0, 0.5], ["Pt", "1c", 0.5, 0.5, 0], ["Pt", "1d", 0.5, 0.5, 0.5], ["Pt", "4i", 0, 0.5, 0.2577]], "relaxed_in": "r²SCAN", "starting_structure": "a calculated one from the Alexandria database"}, "ground_state": {"method": "r²SCAN", "program": "our DFT code", "energy_above_hull_meV_per_atom": 2, "magnetic_order": "antiferromagnetic"}, "run_times": {"this_property": ["Our DFT code, r²SCAN single point with Bader charges (16 atoms, 392 k-points, spin-polarised): 65 s on 16 vCPUs (AMD EPYC)."]}}